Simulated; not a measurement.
{"formula": "NaCaScCl6", "space_group": "P-31c", "property": "relaxed structure and formation energy", "method": {"name": "r²SCAN+rVV10", "program": "dft"}, "notes": ["A learned potential took the relaxation's first steps, and DFT finished it. No distortion of lower symmetry was looked for, except any that an order of spins or orbitals brings, so the crystal may be unstable against one.", "The hull is built from a list of measured and predicted phases of these elements, in the same method. Most of those were relaxed by a learned potential and then loosely by DFT, which in a few left the potential's cell as it was.", "In our tests the cohesive energies of 22 transition metals missed by 0.4 eV per atom on average, and a compound carries its elements' errors in proportion.", "The formation energy is relative to bcc Na, fcc Ca, hcp Sc (ferromagnetic in r²SCAN+rVV10, unlike the real metal; the moments lower that metal by about 40 meV per Sc atom) and Cl₂ molecules.", "Our list of phases has no other structure of this formula, so none was compared.", "The gap of a halide in r²SCAN+rVV10 is typically 25 to 35% too narrow, by our tests."], "structure": {"cell": {"a": 6.701, "c": 11.831}, "sites": [["Na", "2b", 0, 0, 0], ["Ca", "2c", "1/3", "2/3", 0.25], ["Sc", "2d", "2/3", "1/3", 0.25], ["Cl", "12i", 0.0258, 0.3645, 0.6292]], "relaxed_in": "r²SCAN+rVV10", "before_relaxation": {"source": "a calculated one from the Alexandria database", "space_group": "P-31c", "cell": {"a": 6.808, "c": 12.305}, "sites": [["Na", "2b", 0, 0, 0], ["Ca", "2c", "1/3", "2/3", 0.25], ["Sc", "2d", "2/3", "1/3", 0.25], ["Cl", "12i", 0.0266, 0.3688, 0.633]]}}, "values": {"formation_energy_eV_per_atom": -2.53, "energy_above_hull_meV_per_atom": 1, "cohesive_energy_eV_per_atom": 4.25, "band_gap_eV": 4.34, "gap_is_direct": false, "least_direct_gap_eV": 4.43, "density_g_per_cm3": 2.31, "volume_Å3_per_atom": 25.56, "magnetic_order": "none", "dimensions_of_bonding": 3, "is_polar": false, "nearest_neighbours_Å": {"Sc–Cl": 2.49, "Ca–Cl": 2.72, "Na–Cl": 2.81}, "neighbours": {"Na": "6 Cl at 2.81 Å [NaCl₆ octahedron, angles 87 to 93°]", "Ca": "6 Cl at 2.72 Å [CaCl₆ octahedron, angles 80 to 95°]", "Sc": "6 Cl at 2.49 Å [ScCl₆ octahedron]", "Cl": "1 Sc at 2.49 Å, 1 Ca at 2.72 Å and 1 Na at 2.81 Å"}, "shortest_distances_of_other_pairs_Å": {"Ca–Sc": 3.87}, "lowest_mixture_of_other_formulas": [{"formula": "Na3ScCl6", "space_group": "P2_1/c", "share_of_atoms": 0.37, "formation_energy_eV_per_atom": -2.299, "structure_is_from": "the Materials Project"}, {"formula": "CaCl2", "space_group": "Pbca", "share_of_atoms": 0.333, "formation_energy_eV_per_atom": -2.808, "structure_is_by_analogy": true}, {"formula": "ScCl3", "space_group": "R-3", "share_of_atoms": 0.296, "formation_energy_eV_per_atom": -2.51, "structure_is_from": "the Materials Project"}], "energy_above_that_mixture_meV_per_atom": 1}, "notes_on_the_results": {"notes": ["Through its 6 Cl, Na shares corners with 6 Ca and 6 Sc. Through its 6 Cl, Ca shares edges with 3 Sc, and corners with 6 Na. Through its 6 Cl, Sc shares edges with 3 Ca, and corners with 6 Na.", "The CaCl₂ in the mixture lies 10 meV per atom below a measured form, which is in space group Pnnm (COD 1011280).", "The relaxed crystal is itself among the listed phases, one from Alexandria.", "No moments survive from a start with parallel spins.", "The band gap is indirect, from Γ to L. The least direct gap lies at M."], "on_the_method": {"known_error": "On compounds with a large volume per atom in our tests, it missed measured formation enthalpies by 0.06 eV per atom and volumes by 1.7% on average. Its competing phases and elements may have used any of our builds. Put on one zero, their energies agreed within 0.13 meV per atom in nine of ten, but about one magnetic run in fifty ended in another state."}}, "run_times": {"relaxation_and_ground_state": ["The learned potential PET-MAD, first guess at the structure, which DFT may not use (18 atoms): 11 s on 4 vCPUs (AMD EPYC).", "r²SCAN+rVV10 single point (18 atoms, 32 k-points, spin-polarised): 31 s on 4 vCPUs (Intel Xeon).", "r²SCAN+rVV10 single point (18 atoms, 144 k-points): 16 s on 16 vCPUs (Intel Xeon).", "r²SCAN+rVV10 relaxation (18 atoms, 32 k-points, 5 steps): 10 s on 16 vCPUs (Intel Xeon).", "r²SCAN+rVV10 single point with band energies, 2 runs (18 atoms, 32 k-points): 7 s (bands at 17 k-points) and 10 s (bands at 24 k-points) on 16 vCPUs (Intel Xeon).", "Together these used 14 vCPU-minutes."]}}